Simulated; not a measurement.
{"material": "amorphous Ta₅₇Al₄₃ oxide", "nominal_atomic_percent": {"Al": 14.01, "O": 67.43, "Ta": 18.57}, "how_its_cells_were_made": "The learned potential PET-MAD-S 1.6 cooled 6 melts of about 98 atoms (starting temperature 3800 to 4300 K) at 85 to 94 K/ps, with its pressure corrected to DFT's, to 45% of their starting temperature, and then to 300 K in a few ps. VASP, in r²SCAN+rVV10 without spin, then relaxed each glass's atoms and volume at 0 K. Springs kept the hot anions from pairing. So fast a quench leaves more disorder than a real glass has, and the composition may really crystallise or unmix.", "cells": 6, "density": {"method": "The volume that VASP's r²SCAN+rVV10 gave after the learned potential's quench.", "known_error": "It was 4% from the measured density (root mean square) in 45 oxide glasses and dense films.", "g_per_cm3": 6.19}, "thermal_conductivity": {"method": "Calculated by the harmonic theory of Allen and Feldman, in r²SCAN+rVV10 without spin, by our plane-wave PAW DFT code. That relaxed each cell's atoms again at its volume, to 0.003 eV/Å, and found its force constants by perturbation theory, at 500 eV and Γ. They were interpolated to 4×4×4 wavevectors, with the long-ranged forces of the Born charges. A mode's diffusivity sums its couplings to the others by the heat flux, and we gave that sum's delta function a Gaussian's standard deviation of 1.2 to 1.3 meV, which is four spacings of the lower half of the modes. The modes have Bose–Einstein statistics, and the structure is frozen at every temperature. Anharmonicity, the long free paths of sound waves, any electrons' heat and a film's interfaces are left out.", "known_error": "It usually reads low, and it failed its check on films. For about 55 bulk oxide glasses at room temperature, it gave a median 0.8 of the measured value, and 0.65 to 1.1 for eight in ten. About a quarter of those were measured as diffusivities, which we multiplied by our own heat capacities. For 19 oxide and nitride films the median was 0.8 too, but that range was 0.5 to 1.6, and it predicted the changes between one laboratory's films no better than assuming none. In–Zn and In–Ga–Zn oxides read 0.45 to 0.75, and no oxide of Hf or Zr could be checked. Other temperatures are nearly unchecked, and the cold values can be much lower still, as Si₃N₄'s was at 100 K.", "numerical_tests": "In tests on three to fourteen oxide cells each, other k-points, a higher cutoff or HSE06 moved the value at 300 K by under 2%. Twice the atoms moved Al₂O₃'s by 2%, and SiO₂'s by −1 ± 8%. VASP's force constants, with our own sum, agreed within 3% in two cells.", "at_300_k_w_per_m_k": 0.749, "its_standard_error_over_the_cells": 0.03, "by_cell_at_300_k_w_per_m_k": {"1": 0.702, "2": 0.653, "3": 0.757, "4": 0.816, "5": 0.754, "6": 0.809}, "thermal_diffusivity_at_300_k_mm2_per_s": 0.331, "by_temperature_w_per_m_k": {"100 K": 0.352, "150 K": 0.497, "200 K": 0.606, "250 K": 0.688, "300 K": 0.749, "400 K": 0.83, "500 K": 0.878, "600 K": 0.907}}, "minimum_thermal_conductivity": {"method": "Cahill and Pohl's formula, for comparison, with the speeds of sound from Voigt's averages of VASP's r²SCAN+rVV10 elastic constants. For those a learned potential proposed how the ions follow a strain.", "known_error": "For about 75 oxides and nitrides, the value at 300 K was a median 1.0 times the measured one, and 0.7 to 1.6 for eight in ten. Such cells' Young's moduli average about a fifth under the measured ones, so the speeds are probably a tenth low.", "longitudinal_and_transverse_speeds_km_per_s": [4.65, 2.56], "at_300_k_w_per_m_k": 0.9, "at_high_temperature_w_per_m_k": 0.99}, "thermodynamics": {"method": "Our harmonic sums over the same r²SCAN+rVV10 modes of our DFT code, at constant volume.", "known_error": "They weren't checked against measurements. They leave out anharmonicity, expansion, the glass transition and the configurational entropy.", "heat_capacity_j_per_g_k": {"100 K": 0.141, "150 K": 0.217, "200 K": 0.279, "250 K": 0.327, "300 K": 0.365, "400 K": 0.416, "500 K": 0.446, "600 K": 0.466}, "vibrational_entropy_at_300_k_j_per_k_and_mole_of_atoms": 17.8, "zero_point_energy_mev_per_atom": 78.8}, "vibrations": {"method": "Our sums over the same harmonic r²SCAN+rVV10 modes and Allen–Feldman diffusivities of our DFT code, with the cells pooled. A participation ratio is 1 where all atoms share a mode's energy equally.", "known_error": "They weren't checked against measurements. In four cells of various glasses, VASP's wavenumbers agreed within about 5 cm⁻¹ (root mean square). So small a cell describes the lowest band poorly, and overstates a localised mode's participation ratio.", "columns": ["per cent of the modes", "their mean diffusivity in mm²/s", "per cent of the conductivity at 300 K", "their mean participation ratio at Γ", "per cent of the infrared intensity at Γ, by the Born charges of every cell"], "by_wavenumber_per_cm": {"0 to 100": [8.4, 0.537, 19.2, 0.2, 0.5], "100 to 200": [14.7, 0.36, 21.7, 0.32, 3.2], "200 to 300": [15.6, 0.351, 20.8, 0.41, 8.4], "300 to 400": [14.1, 0.319, 15.5, 0.4, 12.4], "400 to 500": [11.9, 0.244, 8.7, 0.31, 11.3], "500 to 600": [9.7, 0.193, 4.7, 0.26, 16.1], "600 to 700": [7.9, 0.222, 3.6, 0.22, 19.3], "700 to 800": [6.9, 0.268, 3.0, 0.21, 16.6], "800 to 900": [4.9, 0.307, 1.9, 0.21, 6.8], "900 to 1000": [4.7, 0.208, 0.9, 0.14, 4.8], "1000 to 1100": [1.2, 0.074, 0.1, 0.06, 0.7]}}, "dielectric_response": {"method": "Perturbation theory in r²SCAN+rVV10 by our DFT code, on a shifted 2×2×2 mesh, with the ions' part from the harmonic modes at Γ. One soft mode can dominate that part in a cell, so these are medians over every cell.", "known_error": "These weren't themselves checked against measurements. In 356 oxide cells both constants were a median 2% above those of a method in VASP, whose static constant erred by about 25% against measured oxides. That one was 1.6 to 1.8 times too high for five of nine films with much La or Zr, and only 0.4 to 0.6 of the four highest measured constants, those of Nb₂O₅, SrTa₂O₆, LaLuO₃ and a bismuth borate.", "electronic_dielectric_constant": 3.69, "static_dielectric_constant": 13.5, "mean_born_charges_e": {"Al": 3.18, "O": -2.19, "Ta": 5.55}}, "run_times": ["r²SCAN+rVV10 relaxation, perturbation theory with a field and Allen–Feldman sums in our DFT code, 6 runs (98 to 99 atoms): 429 to 506 s each on 16 vCPUs (AMD EPYC)."]}